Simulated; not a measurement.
{"formula": "Li6TeS2", "space_group": "I4/mmm", "property": "relaxed structure and formation energy", "method": {"name": "r²SCAN", "program": "dft", "known_error": "On compounds other than oxides and halides in our tests, it missed measured formation enthalpies by 0.06 eV per atom and volumes by 1.6% on average. Its competing phases and elements may have used any of our builds. Put on one zero, their energies agreed within 0.13 meV per atom in nine of ten, but about one magnetic run in fifty ended in another state."}, "notes": ["A learned potential took the relaxation's first steps, and DFT finished it. No distortion of lower symmetry was looked for, except any that an order of spins or orbitals brings, so the crystal may be unstable against one.", "The values with spin–orbit coupling rest on a further run, with no atom moved. All the others leave it out.", "The hull is built from a list of measured and predicted phases of these elements, in the same method. Most of those were relaxed by a learned potential and then loosely by DFT, which in a few left the potential's cell as it was.", "A label such as Li1 counts that element's sites, in the structure's order.", "The formation energy is relative to bcc Li, trigonal Te and orthorhombic S₈.", "Our list of phases has no other structure of this formula, so none was compared.", "The gap in r²SCAN is typically 20 to 30% too narrow, by our tests."], "structure": {"cell": {"a": 4.199, "c": 18.11}, "sites": [["Li", "4d", 0, 0.5, 0.25], ["Li", "8g", 0, 0.5, 0.095], ["Te", "2a", 0, 0, 0], ["S", "4e", 0, 0, 0.3271]], "relaxed_in": "r²SCAN", "before_relaxation": {"source": "a calculated one from the Alexandria database", "space_group": "I4/mmm", "cell": {"a": 4.214, "c": 18.206}, "sites": [["Li", "4d", 0, 0.5, 0.25], ["Li", "8g", 0, 0.5, 0.0951], ["Te", "2a", 0, 0, 0], ["S", "4e", 0, 0, 0.3271]]}}, "values": {"formation_energy_eV_per_atom": -1.367, "energy_above_hull_meV_per_atom": 38, "cohesive_energy_eV_per_atom": 3.33, "band_gap_eV": 2.81, "gap_is_direct": false, "least_direct_gap_eV": 3.12, "density_g_per_cm3": 2.43, "volume_Å3_per_atom": 17.74, "magnetic_order": "none", "formation_energy_with_spin_orbit_eV_per_atom": -1.365, "band_gap_with_spin_orbit_eV": 2.75, "least_direct_gap_with_spin_orbit_eV": 2.89, "dimensions_of_bonding": 3, "is_polar": false, "nearest_neighbours_Å": {"Li–S": 2.52, "Li–Te": 2.71}, "neighbours": {"Li1": "4 S at 2.52 Å [LiS₄ tetrahedron]", "Li2": "2 S at 2.53 Å and 2 Te at 2.71 Å [LiS₂Te₂ tetrahedron, angles 101 to 112°]", "Te": "8 Li at 2.71 Å [TeLi₈ cube]", "S": "8 Li (4 at 2.52 and 4 at 2.53 Å) [SLi₈ cube]"}, "shortest_distances_of_other_pairs_Å": {"Li–Li": 2.81}, "lowest_mixture_of_other_formulas": [{"formula": "Li2S", "space_group": "Fm-3m", "share_of_atoms": 0.667, "formation_energy_eV_per_atom": -1.511, "structure_is_from": "the Materials Project"}, {"formula": "Li2Te", "space_group": "Fm-3m", "share_of_atoms": 0.333, "formation_energy_eV_per_atom": -1.196, "structure_is_from": "the Materials Project"}], "energy_above_that_mixture_meV_per_atom": 38}, "notes_on_the_results": {"notes": ["Through its 4 S, Li1 shares edges with 6 Li, and corners with 16 Li (Li–S–Li 108 to 180°). Through its 2 Te and 2 S, Li2 shares edges with 6 Li, and corners with 16 Li (Li–S/Te–Li 101 to 180°).", "The relaxed crystal is itself among the listed phases, one from Alexandria.", "No moments survive from a start with parallel spins.", "The band gap is indirect, from the zone-boundary point k = (0.5, 0, 0.5) to the zone-boundary point k = (0.5, 0.5, 0). The least direct gap lies at the zone-boundary point k = (0, 0, 1). Here k is in the reciprocal axes of the conventional cell."]}, "run_times": {"relaxation_and_ground_state": ["The learned potential PET-MAD, first guess at the structure, which DFT may not use (9 atoms): 16 s on 4 vCPUs (AMD EPYC).", "r²SCAN single point, 3 runs (9 atoms): from 5 s (64 k-points, spin-polarised) to 6 s (75 k-points) on 4 vCPUs, summing to 16 s.", "r²SCAN relaxation (9 atoms, 64 k-points, 5 steps): 6 s on 4 vCPUs (Intel Xeon).", "r²SCAN single point with band energies, 2 runs (9 atoms, 64 k-points): 3 s (bands at 27 k-points) and 8 s (bands at 56 k-points) on 4 vCPUs.", "r²SCAN+SOC single point with band energies (9 atoms, 75 k-points, bands at 9 k-points): 12 s on 4 vCPUs (Intel Xeon).", "Together these used 4.1 vCPU-minutes."]}}